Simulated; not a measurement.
{"formula": "Y5ScN6", "space_group": "C2/m", "property": "relaxed structure and formation energy", "method": {"name": "r²SCAN", "program": "dft", "known_error": "On compounds other than oxides and halides in our tests, it missed measured formation enthalpies by 0.06 eV per atom and volumes by 1.6% on average. Its competing phases and elements may have used one too. Put on one zero, their energies agreed within 0.13 meV per atom in nine of ten, but about one magnetic run in fifty ended in another state."}, "notes": ["A learned potential took the relaxation's first steps, and DFT finished it. No distortion of lower symmetry was looked for, except any that an order of spins or orbitals brings, so the crystal may be unstable against one.", "The hull is built from a list of measured and predicted phases of these elements, in the same method. Most of those were relaxed by a learned potential and then loosely by DFT, which in a few left the potential's cell as it was.", "In our tests the cohesive energies of 22 transition metals missed by 0.4 eV per atom on average, and a compound carries its elements' errors in proportion.", "A label such as Y1 counts that element's sites, in the structure's order.", "The formation energy is relative to hcp Y (ferromagnetic in r²SCAN, unlike the real metal; the moments lower that metal by about 40 meV per Y atom), hcp Sc (ferromagnetic in r²SCAN, unlike the real metal; the moments lower that metal by about 40 meV per Sc atom) and N₂ molecules.", "Our list of phases has no other structure of this formula, so none was compared."], "caution": "Some of these results are doubtful; see the notes after them.", "values": {"formation_energy_eV_per_atom": -1.961, "energy_above_hull_meV_per_atom": 35, "cohesive_energy_eV_per_atom": 6.41, "band_gap_eV": 0.54, "gap_is_direct": false, "least_direct_gap_eV": 0.98, "density_g_per_cm3": 5.62, "volume_Å3_per_atom": 14.13, "magnetic_order": "none", "dimensions_of_bonding": 3, "is_polar": false, "nearest_neighbours_Å": {"Sc–N": 2.36, "Y–N": 2.4}, "neighbours": {"Y1": "6 N (4 at 2.41 and 2 at 2.47 Å), 10 Y (4 at 3.41, 4 at 3.42 and 2 at 3.44 Å) and 2 Sc at 3.42 Å [YN₆ octahedron]", "Y2": "6 N (2 at 2.40, 2 at 2.41 and 2 at 2.49 Å), 10 Y at 3.39 to 3.44 Å and 2 Sc at 3.41 Å [YN₆ octahedron]", "Y3": "6 N (4 at 2.42 and 2 at 2.43 Å), 9 Y (7 at 3.42 and 2 at 3.43 Å) and 3 Sc at 3.42 Å [YN₆ octahedron]", "Sc": "6 N at 2.36 Å and 12 Y (4 at 3.41 and 8 at 3.42 Å) [ScN₆ octahedron]", "N1": "1 Sc at 2.36 Å and 5 Y (2 at 2.40, 2 at 2.43 and 1 at 2.47 Å)", "N2": "1 Sc at 2.36 Å and 5 Y (2 at 2.41, 2 at 2.42 and 1 at 2.49 Å)"}, "lowest_mixture_of_other_formulas": [{"formula": "YN", "space_group": "Fm-3m", "share_of_atoms": 0.833, "formation_energy_eV_per_atom": -1.959, "structure_is_from": "the Materials Project"}, {"formula": "ScN", "space_group": "Fm-3m", "share_of_atoms": 0.167, "formation_energy_eV_per_atom": -2.18, "structure_is_from": "the Materials Project"}], "energy_above_that_mixture_meV_per_atom": 35}, "structure": {"cell": {"a": 5.923, "b": 10.26, "c": 5.92, "beta": 109.47}, "sites": [["Y", "2a", 0, 0, 0], ["Y", "4g", 0, 0.335, 0], ["Y", "4h", 0, 0.1669, 0.5], ["Sc", "2d", 0, 0.5, 0.5], ["N", "4i", 0.2568, 0, 0.7452], ["N", "8j", 0.2443, 0.3375, 0.7455]], "relaxed_in": "r²SCAN", "before_relaxation": {"source": "a calculated one from the Alexandria database", "space_group": "C2/m", "cell": {"a": 5.952, "b": 10.312, "c": 5.949, "beta": 109.46}, "sites": [["Y", "2a", 0, 0, 0], ["Y", "4g", 0, 0.3349, 0], ["Y", "4h", 0, 0.1669, 0.5], ["Sc", "2d", 0, 0.5, 0.5], ["N", "4i", 0.2568, 0, 0.7451], ["N", "8j", 0.2443, 0.3375, 0.7454]]}}, "notes_on_the_results": {"notes": ["With a gap as narrow as this crystal's, r²SCAN can put the wrong valley lowest, as it does in Ge.", "Through their 6 N, Y1 and Y2 each share edges with 10 Y and 2 Sc, and corners with 4 Y (Y–N–Y 177 to 178°) and 2 Sc. Through its 6 N, Y3 shares edges with 9 Y and 3 Sc, and corners with 6 Y (Y–N–Y 177 to 178°). Through its 6 N, Sc shares edges with 12 Y, and corners with 6 Y.", "No moments survive from a start with parallel spins.", "The band gap is indirect, from Γ to the zone-boundary point k = (0, 1, 0). The least direct gap lies at the zone-boundary point k = (0.5, 0.5, −0.5). Here k is in the reciprocal axes of the conventional cell.", "At its size, the gap in r²SCAN is typically 20 to 40% too narrow, by our tests, and can be under half the real one."]}, "run_times": {"relaxation_and_ground_state": ["The learned potential PET-MAD, first guess at the structure, which DFT may not use (12 atoms): 14 s on 4 vCPUs (Intel Xeon).", "r²SCAN single point, 3 runs (12 atoms): from 13 s (4×4×4 k-mesh, spin-polarised) to 21 s (288 k-points) on 4 vCPUs (AMD EPYC), summing to 50 s.", "r²SCAN relaxation (12 atoms, 5×5×5 k-mesh, 6 steps): 8 s on 16 vCPUs (AMD EPYC).", "r²SCAN single point with band energies (12 atoms, 135 k-points, bands at 241 k-points): 11 s on 16 vCPUs (AMD EPYC).", "r²SCAN single point with band energies (12 atoms, 135 k-points, bands at 47 k-points): 14 s on 4 vCPUs (AMD EPYC).", "Together these used 10 vCPU-minutes."]}}